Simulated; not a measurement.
{"title": "On fluorinated β-Ga₂O₃(010), with 11.6 F per nm², one Ga atom takes 2 OH in exchange for the surface's halide", "sort": "ligand exchange", "process": "A model of a step in thermal atomic layer etching. Materials and reagents are varied systematically, so this pair needn't be a known or workable etch.", "surface": "fluorinated β-Ga₂O₃(010), with 11.6 F per nm². The reacting atom is one of the top Ga atoms, chosen for its bonds to F. It starts with 3 F and 2 O as neighbours, of which no F is terminal.", "notation": "Each energy is that of its equation's right side less the left, so it's negative where energy is released. What isn't in square brackets is a gas.", "series": [{"series": "On fluorides and fluorinated surfaces, a metal atom takes 2 OH in exchange for the surface's halide", "what_changes": "the surface", "here": "fluorinated β-Ga₂O₃(010), with 11.6 F per nm²"}, {"series": "On fluorinated β-Ga₂O₃(010), with 11.6 F per nm², one Ga atom takes 2 of an anionic ligand in exchange for the surface's halide", "what_changes": "the ligand", "here": "OH"}, {"series": "On fluorinated β-Ga₂O₃(010), with 11.6 F per nm², one Ga atom takes one OH after another", "what_changes": "their number", "here": 2}], "method": {"slab": "The slab was cut from the bulk crystal, with 6 planes, of which the lowest 2 are held. Some of the top layer's O were each exchanged for two F, at places that were sought with the learned potential PET-MAD and ranked in r²SCAN+rVV10. Its back has the same ending, which is held too. For this record DFT relaxed all but the 48 held atoms of the slab's 136 (Ga₄₈O₅₆F₃₂), in a periodic cell of 11.59 by 12.21 Å at 104° (1.37 nm²) that is 30 Å high.", "dft": "Plane-wave PAW DFT in our DFT code, with a cutoff of 570 eV (around which the plane waves fade out), the Γ point alone, Gaussian smearing of 0.02 eV and a dipole correction. Each gas is one molecule in a box, at the same cutoff. Structures were converged on r²SCAN+rVV10's own forces, to 0.03 eV/Å unless a doubt says otherwise, by our optimiser, in which a learned potential only chooses the next point. Each energy is then a single point with a search for lower electronic states, magnetic ones included. The values in HSE06-D3(BJ), rev-vdW-DF2, RPBE and ωB97M-V are such single points on r²SCAN+rVV10's structures, and not those methods' own minima or saddles. RPBE has no dispersion term, so can put a state that dispersion binds, as it does a large adsorbed molecule, far too high.", "search": "Each changed surface was searched with the potential PET-MAD-S 1.6, learned from r²SCAN without spin, with D3(BJ) added, in 144 to 624 relaxations from random starts, short hot dynamics, ligands placed anew and hops of anions. Only forms in which every ligand is whole and bonded to the reacting atom, and no other metal atom has moved by over 1.6 Å, were counted. Those counts include a deeper search, from new starts and with more moves of anions, for the surface with 2 OH on its Ga atom and 2 F fewer and the surface without its Ga atom and 3 F. The vacancy was also searched without the limit on moves. Molecules' shapes and spins were searched with the learned potential OrbMol-v2. DFT relaxed the lowest one or few of each, and its own lowest is given. A lower form may exist."}, "known_errors": ["This sort missed our check against the temperatures at which chlorosilanes and TiCl₄ begin to etch fluoride powders, which tests only an order. Over 17 cases, the energy of an atom's whole removal from one flat face in r²SCAN+rVV10 put 28 of 38 like pairs (74%) in the measured order, where the mark was 75% and chance gives 50%. Those cases rest on seven slabs, and no other ligand or sort of surface was tested.", "A search with twice the effort and another seed led DFT to a form of one of the changed surfaces over 0.1 eV lower in 11 of 46 repeated cases (by up to 1.33 eV). Those repeats were made without any deeper search. On halides, slabs with 1.5 to 2.1 times the atoms changed 12 cases' energies by 0.076 eV on average (2.1% of their mean size), and by at most 0.22. VASP, on the same structures and where it found the same total moments, changed 26 cases' energies by 0.035 eV on average (1.3% of their mean size), and by at most 0.18. A finer k-mesh changed 24 cases' energies by 0.007 eV on average (0.2% of their mean size), and by at most 0.08.", "With two or more ligands on the atom, one search alone can miss a far lower form. ", "Molecules and crystals passed our check of the changes between like cases, against measured or tabulated enthalpies, which include the vibrations that these energies lack. r²SCAN+rVV10's mean errors, with their shares of the enthalpies' mean size, were 0.17 eV (5%) for 19 sublimations of halides, 0.10 eV (9%) for 13 gaseous dimers and adducts, 0.31 eV (33%) for 9 gas reactions that each exchange two to four F for Cl (half of it from InF₃ alone) and 0.33 eV (35%) for 4 reactions that form gaseous acetylacetonates. In the first two groups its values mostly lie above the enthalpies. On r²SCAN+rVV10's structures the four shares were 4, 8, 50 and 52% in HSE06-D3(BJ); 11, 10, 39 and 46% in rev-vdW-DF2; 43, 42, 41 and 53% in RPBE; 4, 5, 35 and 24% in ωB97M-V.", "Energies are electronic ones, extrapolated to no smearing, with no zero-point, thermal or entropy terms and no spin–orbit coupling. They hold for this slab and coverage, and the slab's size wasn't varied for this case.", "These are differences between minima. No barrier was calculated, nor any decomposition of the ligands, and each gas is the one written molecule, though some would condense or form larger ones."], "values": [{"quantity": "energy to take up the last ligand from its acid", "definition": "[the surface with 1 OH on its Ga atom and 1 F fewer] + H₂O → [the surface with 2 OH on its Ga atom and 2 F fewer] + HF", "eV": {"r²SCAN+rVV10": -0.04, "HSE06-D3(BJ)": -0.09, "rev-vdW-DF2": -0.08, "RPBE": 0.02, "ωB97M-V": -0.07}, "agreement": "The 4 methods with dispersion agree on the sign, and span 0.05 eV."}, {"quantity": "energy for the atom to leave with its ligands", "definition": "[the surface with 2 OH on its Ga atom and 2 F fewer] → [the surface without its Ga atom and 3 F] + GaF(OH)₂", "eV": {"r²SCAN+rVV10": 5.48, "HSE06-D3(BJ)": 4.93, "rev-vdW-DF2": 4.53, "RPBE": 2.63, "ωB97M-V": 5.44}, "agreement": "The 4 methods with dispersion agree on the sign, and span 0.95 eV, or 17% of r²SCAN+rVV10's value. RPBE, without dispersion, has the same sign as r²SCAN+rVV10."}, {"quantity": "energy for the atom to leave as its plain halide", "definition": "[the starting surface] → [the surface without its Ga atom and 3 F] + GaF₃", "eV": {"r²SCAN+rVV10": 4.97, "HSE06-D3(BJ)": 4.35, "rev-vdW-DF2": 3.98, "RPBE": 2.21, "ωB97M-V": 4.9}, "agreement": "The 4 methods with dispersion agree on the sign, and span 0.99 eV, or 20% of r²SCAN+rVV10's value. RPBE, without dispersion, has the same sign as r²SCAN+rVV10."}, {"quantity": "energy of the whole removal from this site", "definition": "[the starting surface] + 2 H₂O → [the surface without its Ga atom and 3 F] + GaF(OH)₂ + 2 HF", "eV": {"r²SCAN+rVV10": 5.36, "HSE06-D3(BJ)": 4.7, "rev-vdW-DF2": 4.32, "RPBE": 2.62, "ωB97M-V": 5.27}, "agreement": "The 4 methods with dispersion agree on the sign, and span 1.04 eV, or 19% of r²SCAN+rVV10's value. RPBE, without dispersion, has the same sign as r²SCAN+rVV10."}, {"quantity": "energy of the vacancy's healing", "definition": "[the surface without its Ga atom and 3 F] → [the surface without its Ga atom and 3 F, with its other metal atoms free to change sites]", "eV": {"r²SCAN+rVV10": -1.22, "HSE06-D3(BJ)": -1.05, "rev-vdW-DF2": -0.94, "RPBE": -0.64, "ωB97M-V": -1.12}, "agreement": "The 4 methods with dispersion agree on the sign, and span 0.28 eV, or 23% of r²SCAN+rVV10's value. RPBE, without dispersion, has the same sign as r²SCAN+rVV10."}], "notes": ["The energies of leaving and removal are to the vacancy at the atom's own site. Adding the energy of healing gives them once its neighbours have moved."], "states": {"about": "All of these are r²SCAN+rVV10's, unless a key names another method. An atom's number is its place in the cell, and a bonded neighbour is any atom within about 1.3 times the sum of the covalent radii. A slab's gap and edges are those of the whole thin slab at its k-points, surface states and underside included, so they aren't the material's own. Where a molecule has no bound empty level, its LUMO is a state of its box. The dipole is the whole cell's, and is positive where its positive end is on top. Numbers differ from state to state. Positions are those of the reacting atom, its ligands and their bonded neighbours, or of the atoms around a vacancy, with the vacuum along +z.", "each": [{"state": "the starting surface", "formula": "Ga₄₈O₅₆F₃₂", "bonded_neighbours_Å": {"Ga125": "O102 1.85, O116 1.87, F109 1.93, F131 1.94, F129 1.98"}, "bonds_that_tie_it_to_the_surface_Å": {"Ga125": [1.85, 1.87, 1.93, 1.94, 1.98]}, "bader_charges_e": {"Ga125": 2.11}, "gap_eV": {"r²SCAN+rVV10": 3.34, "HSE06-D3(BJ)": 4.58}, "band_edges_from_the_vacuum_eV": {"r²SCAN+rVV10": {"highest_filled": -8.92, "lowest_empty": -5.59}, "HSE06-D3(BJ)": {"highest_filled": -9.83, "lowest_empty": -5.24}}, "dipole_e_Å": 0.0, "positions_Å": "O102 4.33 -0.01 13.62; F109 5.69 2.14 14.81; O116 2.88 2.11 14.84; Ga125 4.26 0.91 15.23; F129 5.79 0.00 16.08; F131 2.89 0.00 16.27"}, {"state": "the surface with 1 OH on its Ga atom and 1 F fewer", "formula": "Ga₄₈HO₅₇F₃₁", "other_starts_relaxed_by_dft_lie_higher_by_eV": [0.17, 0.18, 0.19], "bonded_neighbours_Å": {"Ga125": "O102 1.86, O116 1.88, O136 1.93, F109 1.92, F129 2.06"}, "bonds_that_tie_it_to_the_surface_Å": {"Ga125": [1.86, 1.88, 1.92, 2.06]}, "ligands'_bonds_to_metal_atoms_Å": ["OH: O136–Ga125 1.93, O136–Ga127 1.98"], "rise_from_its_starting_place_Å": 0.01, "bader_charges_e": {"Ga125": 2.07, "O136": -1.21, "sum over the ligands": -0.6}, "gap_eV": {"r²SCAN+rVV10": 3.35, "HSE06-D3(BJ)": 4.6}, "dipole_e_Å": 0.16}, {"state": "the surface with 2 OH on its Ga atom and 2 F fewer", "formula": "Ga₄₈H₂O₅₈F₃₀", "other_starts_relaxed_by_dft_lie_higher_by_eV": [0.07, 0.07, 0.13], "bonded_neighbours_Å": {"Ga124": "O102 1.86, O115 1.90, O137 1.99, O135 2.02, F130 1.96"}, "bonds_that_tie_it_to_the_surface_Å": {"Ga124": [1.86, 1.9, 1.96]}, "ligands'_bonds_to_metal_atoms_Å": ["OH: O135–Ga124 2.02, O135–Ga126 1.92", "OH: O137–Ga124 1.99, O137–Ga125 1.98"], "rise_from_its_starting_place_Å": 0.02, "bader_charges_e": {"Ga124": 2.04, "O135": -1.22, "O137": -1.22, "sum over the ligands": -1.23}, "gap_eV": {"r²SCAN+rVV10": 3.36, "HSE06-D3(BJ)": 4.6}, "band_edges_from_the_vacuum_eV": {"r²SCAN+rVV10": {"highest_filled": -8.48, "lowest_empty": -5.12}, "HSE06-D3(BJ)": {"highest_filled": -9.37, "lowest_empty": -4.77}}, "dipole_e_Å": 0.34, "positions_Å": "O102 4.31 -0.02 13.61; O115 2.88 2.10 14.85; Ga124 4.25 0.85 15.25; Ga125 7.30 -0.89 15.24; Ga126 1.55 -0.91 15.24; F130 5.69 2.09 14.81; O135 2.80 0.00 16.38; H136 2.37 0.75 16.82; O137 5.75 -0.07 16.18; H138 5.40 -0.68 16.84"}, {"state": "H₂O", "formula": "H₂O", "bonded_neighbours_Å": {"H1": "O2 0.96"}, "bader_charges_e": {"H1": 0.57, "O2": -1.14}}, {"state": "HF", "formula": "HF", "bonded_neighbours_Å": {"H1": "F2 0.92"}, "bader_charges_e": {"H1": 0.72, "F2": -0.72}}, {"state": "the surface without its Ga atom and 3 F", "formula": "Ga₄₇O₅₆F₂₉", "other_starts_relaxed_by_dft_lie_higher_by_eV": [0.31], "bonded_neighbours_Å": {"Ga125": "F129 1.74, O103 1.90, O102 1.94, O115 1.96, O113 2.07", "O115": "Ga117 1.78, Ga99 1.89, Ga125 1.96", "O102": "Ga81 1.84, Ga98 1.87, Ga125 1.94", "Ga117": "F131 1.72, F110 1.94, O115 1.78, O90 1.88", "F129": "Ga125 1.74", "F127": "Ga124 1.72", "Ga97": "O112 1.91, O101 1.92, O85 1.93, O105 2.07, O73 2.13, F110 1.94", "Ga124": "F127 1.72, F109 1.87, O114 1.83, O101 1.87"}, "gap_eV": {"r²SCAN+rVV10": 3.19, "HSE06-D3(BJ)": 4.46}, "dipole_e_Å": -0.48, "positions_Å": "Ga97 4.27 13.74 13.60; O102 1.35 11.76 13.66; O115 -0.17 13.72 14.86; Ga117 1.11 14.94 15.05; Ga124 4.48 10.82 15.21; Ga125 -0.06 11.77 14.98; F127 4.19 11.77 16.62; F129 -0.16 11.69 16.72"}, {"state": "GaF(OH)₂", "formula": "GaH₂O₂F", "other_starts_relaxed_by_dft_lie_higher_by_eV": [0.08], "bonded_neighbours_Å": {"Ga1": "F2 1.75, O5 1.75, O3 1.75"}, "bader_charges_e": {"Ga1": 1.92, "F2": -0.73, "O3": -1.18, "O5": -1.18}, "homo_lumo_gap_eV": {"r²SCAN+rVV10": 5.97, "HSE06-D3(BJ)": 7.07}, "positions_Å": "Ga1 8.62 7.98 8.06; F2 9.41 7.69 6.54; O3 6.87 7.95 8.14; H4 6.48 7.77 7.28; O5 9.60 8.30 9.49; H6 10.54 8.28 9.29"}, {"state": "GaF₃", "formula": "GaF₃", "bonded_neighbours_Å": {"Ga1": "F4 1.72, F2 1.72, F3 1.72"}, "bader_charges_e": {"Ga1": 2.07, "F4": -0.69}}, {"state": "the surface without its Ga atom and 3 F, with its other metal atoms free to change sites", "formula": "Ga₄₇O₅₆F₂₉", "other_starts_relaxed_by_dft_lie_higher_by_eV": [0.27, 0.5], "bonded_neighbours_Å": {"Ga124": "O112 1.88, O114 1.89, O102 1.91, O103 1.95, F127 1.94", "O114": "Ga116 1.81, Ga124 1.89, Ga99 1.94", "O102": "Ga81 1.82, Ga98 1.89, Ga124 1.91", "Ga116": "F130 1.72, F126 1.92, O114 1.81, O90 1.85", "F127": "Ga125 1.87, Ga124 1.94", "Ga97": "O85 1.89, O111 1.89, O101 1.93, O105 2.02, O73 2.20, F126 1.94", "Ga98": "O86 1.87, O112 1.88, O102 1.89, O107 1.96, O74 1.98", "Ga125": "F128 1.86, F127 1.87, F110 1.90, F109 1.90, O103 2.02, O104 2.03"}, "gap_eV": {"r²SCAN+rVV10": 3.37, "HSE06-D3(BJ)": 4.61}, "dipole_e_Å": -0.31}]}, "run_times": ["r²SCAN+rVV10 relaxation in our DFT code, with the learned potential PET-MAD choosing the steps, 15 runs (132 to 138 atoms): 33 to 250 s each on 16 vCPUs (AMD EPYC, Intel Xeon).", "r²SCAN+rVV10 single point in our DFT code, with a search for lower electronic states, 15 runs (132 to 138 atoms): 56 to 320 s each on 16 vCPUs (AMD EPYC, Intel Xeon).", "search for low forms with the learned potential PET-MAD and D3(BJ), 5 runs (132 to 138 atoms): 1,358 to 3,575 s each on 16 vCPUs (AMD EPYC, Intel Xeon).", "search for low forms with the learned potential PET-MAD and D3(BJ), 3 runs (132 to 136 atoms): 1,759 to 1,982 s each on 32 vCPUs (AMD EPYC, Intel Xeon).", "rev-vdW-DF2 single point in our DFT code, with a search for lower electronic states, 5 runs (132 to 138 atoms): 44 to 83 s each on 16 vCPUs (AMD EPYC, Intel Xeon).", "RPBE single point in our DFT code, with a search for lower electronic states, 5 runs (132 to 138 atoms): 32 to 64 s each on 16 vCPUs (AMD EPYC, Intel Xeon).", "HSE06-D3(BJ) single point in our DFT code, with a search for lower electronic states, 3 runs (132 to 136 atoms): 14 to 20 s each on one H200.", "ωB97M-V single point in our DFT code, with a search for lower electronic states, 3 runs (132 to 136 atoms): 28 to 46 s each on one H200.", "HSE06-D3(BJ) single point in our DFT code, with a search for lower electronic states, 2 runs (137 to 138 atoms): 20 s each on one H100.", "ωB97M-V single point in our DFT code, with a search for lower electronic states, 2 runs (137 to 138 atoms): 42 to 44 s each on one H100.", "search for a molecule's low forms with the learned potential OrbMol-v2, 4 runs (2 to 6 atoms): 8 to 16 s each on 8 vCPUs (AMD EPYC).", "r²SCAN+rVV10 relaxation of a molecule in our DFT code, with the learned potential OrbMol-v2 choosing the steps, 5 runs (2 to 6 atoms): 12 to 27 s each on 16 vCPUs (AMD EPYC).", "r²SCAN+rVV10 single point of a molecule in our DFT code, with a search for lower electronic states, 5 runs (2 to 6 atoms): 29 to 190 s each on 8 vCPUs (AMD EPYC, Intel Xeon).", "rev-vdW-DF2 single point of a molecule in our DFT code, with a search for lower electronic states, 4 runs (2 to 6 atoms): 18 to 101 s each on 8 vCPUs (AMD EPYC, Intel Xeon).", "RPBE single point of a molecule in our DFT code, with a search for lower electronic states, 4 runs (2 to 6 atoms): 9 to 57 s each on 8 vCPUs (AMD EPYC, Intel Xeon).", "HSE06-D3(BJ) single point of a molecule in our DFT code, with a search for lower electronic states, 4 runs (2 to 6 atoms): 19 to 175 s each on 8 vCPUs (AMD EPYC, Intel Xeon).", "ωB97M-V single point of a molecule in our DFT code, with a search for lower electronic states, 3 runs (2 to 4 atoms): 61 to 66 s each on 8 vCPUs (AMD EPYC).", "a run of our DFT code that needed more memory (6 atoms): 232 s on 8 vCPUs (Intel Xeon).", "ωB97M-V single point of a molecule in our DFT code, with a search for lower electronic states (6 atoms): 18 s on one H100."]}